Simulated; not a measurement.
{"formula": "Ag2AlF5", "space_group": "Immm", "property": "Seebeck coefficient against doping and temperature", "of": {"carriers": "holes"}, "method": {"name": "Boltzmann equation at a constant relaxation time, on r²SCAN's bands with spin–orbit coupling", "program": "The DFT code and BoltzTraP2 26.3.1", "known_error": "In our only tests with gaps over 1 eV in r²SCAN, on three oxides and TiCoSb, whose gaps reach 2.2 eV, it fell short of all 14 measured coefficients, typically by a third."}, "notes": ["BoltzTraP2 interpolated the bands from 127 k-points that symmetry leaves distinct, and misses further points near the edges by about 1 meV.", "Each mass is that of one parabolic band with as many holes and the same conductivity or Seebeck coefficient.", "The values without an axis are for grains of all orientations side by side.", "While one sign of carrier conducts, the coefficient depends on how the relaxation time changes with energy, and not on its length. The second set of values has scattering in proportion to the density of states, which in doped crystals missed measurements by more, nearly always falling short, and sometimes had the wrong sign.", "Doping only moves the Fermi level in the static crystal's bands, which is crude at 10²¹ per cm³. Phonon drag and polarons are left out, and whether the crystal can be so doped or so heated isn't calculated.", "The remaining notes are on the crystal's structure and ground state.", "r²SCAN puts Cu's and Ag's filled d levels too high, so such a compound's gap is typically 1 to 2 eV too narrow, and can close."], "caution": "Some of these results are doubtful; see the notes after them.", "values": {"net_doping_per_cm3": [1e+18, 1e+19, 1e+20, 1e+21], "seebeck_coefficient_microvolt_per_K": {"300 K": [746, 548, 351, 171], "600 K": [838, 640, 442, 248], "900 K": [882, 684, 486, 289]}, "seebeck_coefficient_with_scattering_by_density_of_states_microvolt_per_K": {"300 K": [672, 474, 279, 108], "600 K": [774, 576, 378, 187], "900 K": [827, 632, 434, 239]}, "seebeck_coefficient_by_axis_microvolt_per_K": {"a": {"300 K": [764, 566, 370, 190], "600 K": [853, 654, 456, 261], "900 K": [884, 686, 487, 289]}, "b": {"300 K": [730, 532, 335, 149], "600 K": [809, 611, 412, 218], "900 K": [866, 667, 469, 274]}, "c": {"300 K": [690, 492, 294, 108], "600 K": [826, 628, 432, 250], "900 K": [932, 734, 536, 347]}}, "conductivity_over_relaxation_time_1e18_per_ohm_m_s": {"300 K": [0.0037, 0.037, 0.37, 3.3], "600 K": [0.0026, 0.026, 0.26, 2.5], "900 K": [0.0019, 0.019, 0.19, 1.9]}, "conductivity_over_relaxation_time_by_axis_1e18_per_ohm_m_s": {"a": {"300 K": [0.0062, 0.062, 0.62, 5.9], "600 K": [0.0051, 0.051, 0.5, 4.9], "900 K": [0.0039, 0.039, 0.39, 3.8]}, "b": {"300 K": [0.0041, 0.041, 0.4, 3.5], "600 K": [0.0023, 0.023, 0.23, 2.1], "900 K": [0.0015, 0.015, 0.15, 1.4]}, "c": {"300 K": [0.00096, 0.0095, 0.092, 0.64], "600 K": [0.00047, 0.0047, 0.046, 0.41], "900 K": [0.00038, 0.0038, 0.038, 0.37]}}, "fermi_level_below_the_valence_band_top_eV": {"300 K": [-0.16, -0.1, -0.04, 0.03], "600 K": [-0.39, -0.27, -0.15, -0.02], "900 K": [-0.64, -0.46, -0.28, -0.1]}, "conductivity_mass_in_electron_masses": {"300 K": [7.5, 7.6, 7.6, 8.4], "600 K": [11, 11, 11, 11], "900 K": [15, 15, 15, 15]}, "seebeck_mass_in_electron_masses": {"300 K": [7.1, 7.1, 7.1, 7.4], "600 K": [7.2, 7.2, 7.2, 7.2], "900 K": [6.8, 6.8, 6.8, 6.7]}, "highest_power_factor_over_relaxation_time_1e10_W_per_m_K2_s": {"300 K": 9.7, "600 K": 15, "900 K": 16}, "doping_at_that_power_factor_per_cm3": {"300 K": 1e+21, "600 K": 1e+21, "900 K": 1e+21}, "seebeck_coefficient_at_that_power_factor_microvolt_per_K": {"300 K": 171, "600 K": 248, "900 K": 289}, "gap_of_these_bands_eV": 1.95}, "structure": {"cell": {"a": 3.689, "b": 5.639, "c": 9.931}, "sites": [["Ag", "4i", 0, 0, 0.3527], ["Al", "2a", 0, 0, 0], ["F", "2b", 0, 0.5, 0.5], ["F", "8l", 0, 0.2247, 0.128]], "relaxed_in": "r²SCAN", "starting_structure": "a calculated one from the Alexandria database"}, "ground_state": {"method": "r²SCAN", "program": "dft", "energy_above_hull_meV_per_atom": 0, "magnetic_order": "none"}, "notes_on_the_results": {"notes": ["The holes are so heavy that they may hop rather than move in bands, which the calculation assumes.", "The bands have a gap of 1.95 eV, against a gap of 2.00 eV without spin–orbit coupling.", "Within 0.3 eV of their top, the valence bands have maxima at the zone-boundary point k = (0, 0, 1) (one valley), at Γ (one valley, 0.14 eV lower) and at the zone-boundary point k = (0, 0, 1) (one valley, 0.29 eV lower). Here k is in the reciprocal axes of the conventional cell. Valleys with a barrier of under 15 meV between them count as one.", "The highest power factor is sought among the dopings of 10¹⁷ to 10²¹ per cm³ that give the coefficient the carriers' own sign, and leave the Fermi level within 0.5 eV of the gap. At 300, 600 and 900 K it is still rising at one of those limits."]}, "run_times": {"this_property": ["r²SCAN+SOC single point with band energies, 2 runs (8 atoms, 96 k-points): 9 s (bands at 77 k-points) and 9 s (bands at 67 k-points) on 16 vCPUs (AMD EPYC).", "r²SCAN+SOC single point with band energies (8 atoms, 96 k-points, bands at 23 k-points): 18 s on 4 vCPUs (AMD EPYC).", "BoltzTraP2, band interpolation and Boltzmann transport (8 atoms, 7 bands, 127 irreducible k-points): 6 s on 4 vCPUs (AMD EPYC).", "BoltzTraP2, band interpolation and search for valleys (8 atoms, 7 bands, 127 irreducible k-points): 3 s on 4 vCPUs (AMD EPYC).", "Together these used 6.6 vCPU-minutes."]}}